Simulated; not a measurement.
{"formula": "Sr3IrO6", "space_group": "P2_1/c", "property": "dielectric response", "method": {"name": "r²SCAN finite displacements for the vibrations and the Born charges, by forces and Berry phases, and HSE06 perturbation theory for the electronic permittivity, at 0 K, in its magnetic order", "program": "dft", "known_error": "In our tests of this method on magnetic insulators in which HSE06 gave a value, most of them with a U, the electronic permittivity was typically 5% from the measured one (12 crystals, whose mean errors reached 10%), and the static one typically 7% (15, many measured at room temperature, whose mean errors reached 21%), but no tested crystal had a moment on a 4d or 5d metal."}, "notes": ["Perturbation theory here doesn't take r²SCAN with spin, so the electronic permittivity is HSE06's, on the same structure.", "The indices and the reflectance, at normal incidence, hold well below the gap and above the vibrations, and the polarisability is by Clausius and Mossotti's relation. A single permittivity is a mean over directions, and the single index and the reflectance follow from the mean electronic permittivity. The principal indices are listed lowest first, and the birefringence is their spread.", "Tensors have x along a and y in the plane of a and b, and a Born tensor is that of the atom at its site's listed position, with a row for each direction of the field. An element's sites are numbered in the structure's order.", "The listed frequencies are harmonic, at Γ and transverse, with each degenerate set given once. Stability away from Γ wasn't calculated.", "The values leave out spin–orbit coupling.", "The remaining notes are on the crystal's structure and ground state.", "With spin–orbit coupling a gap in r²SCAN is usually too narrow, so it needn't be nearer the real one than the gap without.", "The magnetic orders were compared without spin–orbit coupling, which is strong on Ir, and can change which is lowest.", "r²SCAN can choose the wrong magnetic order, or give one to a crystal that really has none."], "caution": "Some of these results are doubtful; see the notes after them.", "values": {"static_permittivity": 16.2, "electronic_permittivity": 4.59, "ionic_permittivity": 11.6, "refractive_index": 2.14, "principal_refractive_indices": [2.115, 2.146, 2.163], "birefringence": 0.048, "reflectance_below_the_gap": 0.132, "electronic_polarisability_Å3_per_formula_unit": 19.1, "static_permittivity_tensor": [[15.6, 0, 0.6], [0, 15.0, 0], [0.6, 0, 18.0]], "electronic_permittivity_tensor": [[4.56, 0, -0.1], [0, 4.61, 0], [-0.1, 0, 4.6]], "born_charges_e": [{"site": "Sr1", "mean": 3.27, "tensor": [[3.18, -0.41, 0.54], [0.29, 3.4, 0.05], [-0.48, 0.21, 3.22]]}, {"site": "Sr2", "mean": 2.5, "tensor": [[2.55, -0.11, -0.19], [-0.22, 2.53, 0.14], [0.07, 0.33, 2.44]]}, {"site": "Ir", "mean": 6.32, "tensor": [[6.38, -0.22, -0.16], [-0.22, 6.27, -0.07], [-0.14, 0.02, 6.32]]}, {"site": "O1", "mean": -2.43, "tensor": [[-1.87, -0.02, -0.68], [-0.08, -1.58, 0.35], [-0.6, 0.31, -3.84]]}, {"site": "O2", "mean": -2.42, "tensor": [[-3.17, 1.16, 0.31], [1.05, -2.44, -0.22], [0.43, -0.2, -1.66]]}, {"site": "O3", "mean": -2.45, "tensor": [[-2.29, -1.08, 0.37], [-1.13, -3.34, 0.56], [0.42, 0.63, -1.71]]}], "infrared_active_frequencies_cm-1": [71, 87, 92, 105, 106, 115, 121, 142, 152, 159, 171, 181, 192, 197, 204, 254, 278, 286, 296, 306, 321, 344, 351, 363, 383, 395, 410, 545, 550, 563, 579, 582, 607], "permittivity_that_each_adds": [0.02, 1.0, 0.07, 0.14, 0.02, 0.01, 1.36, 1.03, 0.7, 0.47, 0.89, 0.77, 0.48, 0.01, 0.2, 0.01, 0.06, 0.01, 0.07, 0.01, 0.05, 0.69, 0.57, 0.79, 0.13, 0.04, 0.01, 0.32, 0.62, 0.64, 0.08, 0.33, 0.0], "other_optical_frequencies_cm-1": [91, 99, 112, 124, 124, 147, 162, 177, 194, 196, 233, 246, 360, 374, 391, 400, 400, 422, 544, 561, 568, 633, 709, 730], "highest_polar_longitudinal_frequency_cm-1": 708}, "structure": {"cell": {"a": 5.817, "b": 6.055, "c": 10.133, "beta": 124.63}, "sites": [["Sr", "2a", 0, 0, 0], ["Sr", "4e", 0.263, 0.0536, 0.7477], ["Ir", "2d", 0.5, 0, 0.5], ["O", "4e", 0.1819, 0.0416, 0.2812], ["O", "4e", 0.2764, 0.6765, 0.0455], ["O", "4e", 0.3919, 0.2355, 0.0608]], "relaxed_in": "r²SCAN", "starting_structure": "a calculated one from the Open Quantum Materials Database"}, "ground_state": {"method": "r²SCAN", "program": "dft", "energy_above_hull_meV_per_atom": 14, "magnetic_order": "antiferromagnetic"}, "notes_on_the_results": {"notes": ["Of the 11.6 that the ions add to the mean permittivity, 1.36 comes from the vibration at 121 cm⁻¹ (kinetic energy 69% Sr and 22% Ir), 1.03 from that at 142 cm⁻¹ (70% Sr, 19% Ir and 11% O) and 1.00 from that at 87 cm⁻¹ (47% Ir, 30% Sr and 23% O). The polar vibrations' mean frequency, weighted by what each adds and taken over inverse squares, is 161 cm⁻¹.", "The lowest optical vibration's kinetic energy is 46% Sr, 36% Ir and 17% O, and the highest one's 100% O.", "Where the gap without exact exchange is narrow or closed, as it is here, HSE06's electronic permittivity can be far off.", "The structure's symmetry forbids piezoelectricity.", "For comparison, the crystal was relaxed again and calculated wholly in PBEsol, with a U of 2.5 eV on Ir. Its volume there is 1.8% smaller. Its gap on the k-mesh is then 0.60 eV. That gives a mean electronic permittivity of 6.55 and a static one of 18.7, with the lowest vibration at 68 cm⁻¹. That relaxation, and any run in PBEsol with phonons or Berry phases, count in this record's times, but not in its values.", "The remaining notes are on the crystal's structure and ground state.", "The crystal lies 14 meV per atom above another structure of this formula, one built by analogy with a form of Sr₃WO₆, in space group P1.", "Without a U, the gap in r²SCAN of a compound with moments on an open d shell can be several times too narrow."]}, "run_times": {"this_property": ["r²SCAN finite-difference Γ-point phonons with their ground state (20 atoms, 72 k-points, spin-polarised): 12 min on 16 vCPUs (AMD EPYC).", "r²SCAN single point with Berry-phase polarisation, 31 runs (20 atoms, 210 k-points, spin-polarised): 29 to 59 s each on 16 vCPUs (AMD EPYC), summing to 26 min.", "HSE06 single point (20 atoms, 36 k-points, spin-polarised): 52 s on 16 vCPUs (AMD EPYC).", "HSE06 DFPT permittivity and Born charges with their ground state (20 atoms, 36 k-points, further k-points of its own for the field's response, spin-polarised): 12 min on 32 vCPUs (AMD EPYC).", "PBEsol+U single point, 2 runs (20 atoms, spin-polarised): 18 s (36 k-points) and 92 s (140 k-points) on 4 vCPUs (Intel Xeon).", "PBEsol+U single point (20 atoms, 192 k-points, spin-polarised): 4 s on one H100 GPU.", "PBEsol+U relaxation (20 atoms, 72 k-points, spin-polarised, 5 steps): 45 s on 4 vCPUs (Intel Xeon 6975P-C).", "PBEsol+U single point with band energies, 2 runs (20 atoms, 140 k-points, spin-polarised): 1.7 min (bands at 67 k-points) and 2.4 min (bands at 240 k-points) on 4 vCPUs (Intel Xeon 6975P-C).", "PBEsol+U single point with band energies (20 atoms, 140 k-points, bands at 15 k-points, spin-polarised): 26 s on 16 vCPUs (Intel Xeon).", "PBEsol+U DFPT Γ-point phonons, permittivity and Born charges with their ground state (20 atoms, 140 k-points, further k-points of its own for the field's response, spin-polarised): 10 min on 16 vCPUs (AMD EPYC).", "Together these used 20 vCPU-hours and 4 s of an H100."]}}